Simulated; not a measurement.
{"formula": "La2Pt3Ge", "space_group": "Fmmm", "property": "Bader charges", "method": {"name": "r²SCAN, with Bader's analysis of the density", "program": "our DFT code", "known_error": "In our tests on over 100 crystals, our DFT code's and VASP's mean charges of an element differed by 0.01 e in the median, and by about 0.3 e at most, in perchlorates, where our DFT code's match a calculation with all the electrons."}, "notes": ["A Bader charge is not an oxidation state: in a salt it's usually smaller, and in an alloy it also counts how the atoms share the space.", "Our own script averages the atoms' charges, and gives any maximum of the density on a bond between two like atoms of a non-metal or metalloid to those atoms.", "Electrons between the atoms, as in an electride, count as an atom's unless the density has a maximum there.", "The values leave out spin–orbit coupling."], "structure": {"cell": {"a": 8.141, "b": 8.791, "c": 15.346}, "sites": [["La", "8f", 0.25, 0.25, 0.25], ["La", "8g", 0.2428, 0, 0], ["Pt", "8i", 0, 0, 0.1734], ["Pt", "16m", 0, 0.242, 0.4141], ["Ge", "8i", 0, 0, 0.3346]], "relaxed_in": "r²SCAN", "starting_structure": "a calculated one from the Alexandria database"}, "values": {"mean_charges_e": {"La": 1.7, "Pt": -1.08, "Ge": -0.16}, "mean_basin_volumes_Å3": {"La": 21.0, "Pt": 25.2, "Ge": 19.5}}, "ground_state": {"method": "r²SCAN", "program": "our DFT code", "energy_above_hull_meV_per_atom": 33, "magnetic_order": "none"}, "run_times": {"this_property": ["Our DFT code, r²SCAN single point with Bader charges (12 atoms, 360 k-points): 28 s on 16 vCPUs (Intel Xeon)."]}}